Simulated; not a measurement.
{"formula": "Ba4PtCu", "space_group": "P2/m", "property": "relaxed structure and formation energy", "method": {"name": "r²SCAN+rVV10", "program": "our DFT code", "known_error": "On layered crystals in our tests, it missed measured formation enthalpies by 0.08 eV per atom and volumes by 1.9% on average. Its competing phases and elements may have used any of our builds. Put on one zero, their energies agreed within 0.13 meV per atom in nine of ten, but about one magnetic run in fifty ended in another state."}, "notes": ["A learned potential took the relaxation's first steps, and DFT finished it. No distortion of lower symmetry was looked for, except any that an order of spins or orbitals brings, so the crystal may be unstable against one.", "The values with spin–orbit coupling rest on a further run, with no atom moved and the spins started along c. All the others leave it out. In our tests on six compounds, our DFT code and VASP differed by 0.01 eV per atom on average in the coupling's effect on the formation energy.", "The hull is built from a list of measured and predicted phases of these elements, in the same method. Most of those were relaxed by a learned potential and then loosely by DFT, which in a few left the potential's cell as it was.", "In our tests the cohesive energies of 22 transition metals missed by 0.4 eV per atom on average, and a compound carries its elements' errors in proportion.", "The states at the Fermi level are averaged over about 0.1 eV.", "A label such as Ba1 counts that element's sites, in the structure's order.", "The formation energy is relative to bcc Ba, fcc Pt and fcc Cu.", "Our list of phases has no other structure of this formula, so none was compared."], "caution": "Some of these results are doubtful; see the notes after them.", "values": {"formation_energy_eV_per_atom": -0.294, "energy_above_hull_meV_per_atom": 67, "cohesive_energy_eV_per_atom": 3.49, "band_gap_eV": 0.0, "states_at_fermi_level_per_eV_per_atom": 0.78, "unenhanced_sommerfeld_coefficient_mJ_per_K2_per_mol_of_atoms": 1.83, "density_g_per_cm3": 4.99, "volume_Å3_per_atom": 44.78, "magnetic_order": "ferromagnetic", "kind_of_order_is_decided_in_this_method": false, "formation_energy_with_spin_orbit_eV_per_atom": -0.271, "band_gap_with_spin_orbit_eV": 0.0, "states_at_fermi_level_with_spin_orbit_per_eV_per_atom": 0.76, "dimensions_of_bonding": 2, "is_polar": false, "nearest_neighbours_Å": {"Ba–Pt": 3.09, "Ba–Cu": 3.19}, "neighbours": {"Ba1": "1 Pt at 3.09 Å and 2 Cu at 3.19 Å", "Ba2": "2 Pt at 3.13 Å and 1 Cu at 3.25 Å", "Pt": "6 Ba (2 at 3.09 and 4 at 3.13 Å) [octahedron, angles 86 to 94°]", "Cu": "6 Ba (4 at 3.19 and 2 at 3.25 Å) [octahedron, angles 84 to 96°]"}, "lowest_mixture_of_other_formulas": [{"formula": "Ba3Pt", "space_group": "R-3", "share_of_atoms": 0.667, "formation_energy_eV_per_atom": -0.534, "structure_is_from": "our own calculations"}, {"formula": "BaCu", "space_group": "P6_3/mmc", "share_of_atoms": 0.333, "formation_energy_eV_per_atom": -0.016, "structure_is_from": "the Materials Project"}], "energy_above_that_mixture_meV_per_atom": 67}, "structure": {"cell": {"a": 7.787, "b": 4.59, "c": 8.028, "beta": 110.52}, "sites": [["Ba", "2m", 0.2325, 0, 0.7571], ["Ba", "2n", 0.2354, 0.5, 0.2369], ["Pt", "1a", 0, 0, 0], ["Cu", "1f", 0, 0.5, 0.5]], "relaxed_in": "r²SCAN+rVV10", "before_relaxation": {"source": "a calculated one from the Alexandria database", "space_group": "P2/m", "cell": {"a": 7.978, "b": 4.681, "c": 8.126, "beta": 109.67}, "sites": [["Ba", "2m", 0.2286, 0, 0.7525], ["Ba", "2n", 0.23, 0.5, 0.2326], ["Pt", "1a", 0, 0, 0], ["Cu", "1f", 0, 0.5, 0.5]]}}, "notes_on_the_results": {"notes": ["The strongest bonds, judged by their lengths, form layers, and the shortest contact between those is Ba–Ba at 4.60 Å.", "The magnetic order is undecided, since no order with opposed spins was tried. DFT often gives a metal weak moments that the real one lacks, so this one's may not be real.", "The Ba–Ba contact of 4.60 Å isn't counted as a bond, but is at most 5% longer than the bonds in Ba metal, so the crystal's bonding may well be three-dimensional after all."]}, "run_times": {"relaxation_and_ground_state": ["The learned potential PET-MAD, first guess at the structure, which DFT may not use (6 atoms): 16 s on 4 vCPUs (AMD EPYC).", "Our DFT code, r²SCAN+rVV10 single point, 2 runs (6 atoms): 14 s (120 k-points, light settings) and 15 s (32 k-points, spin-polarised) on 4 vCPUs (AMD EPYC).", "Our DFT code, r²SCAN+rVV10 single point, 2 runs (6 atoms, 120 k-points, spin-polarised, light settings): 9 to 16 s each on 16 vCPUs (AMD EPYC).", "Our DFT code, r²SCAN+rVV10 relaxation, 3 runs (6 atoms): from 25 s (128 k-points, spin-polarised, 5 steps) to 75 s (336 k-points, spin-polarised, 5 steps) on 16 vCPUs (AMD EPYC), summing to 2.1 min.", "Our DFT code, r²SCAN+rVV10 single point with band energies (6 atoms, 336 k-points, bands at 264 k-points, spin-polarised): 50 s on 16 vCPUs (AMD EPYC).", "Our DFT code, r²SCAN+rVV10 single point with density of states (6 atoms, 80 k-points, 640-point k-mesh for the density of states, spin-polarised): 19 s on 16 vCPUs (AMD EPYC).", "Our DFT code, r²SCAN+rVV10+SOC single point with density of states (6 atoms, 80 k-points, 640-point k-mesh for the density of states): 45 s on 16 vCPUs (AMD EPYC).", "Together these used 74 vCPU-minutes."]}}